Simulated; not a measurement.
{"formula": "Rb2LiAmBr6", "space_group": "Fm-3m", "property": "refractive index and optical absorption", "method": {"name": "r²SCAN+rVV10 by independent particles, moved to HSE06's gap, without excitons, local fields, phonons or spin–orbit coupling", "program": "dft", "known_error": "We have no test on magnets, and in our tests on 54 other crystals with direct gaps over 1.2 eV, it missed the refractive index measured below the gap by 3% on average."}, "notes": ["Spin–orbit coupling, which is left out, splits a partly filled f shell, and may change the gap and this spectrum markedly.", "The onsets share the error of HSE06's gap. We have no test on such magnets, and in our tests on four magnetic dioxides of actinides HSE06 missed the measured gap by 0.3 eV on average.", "The remaining notes are on the crystal's structure and ground state.", "Nearly all the compounds of Am from which the hull is built are copies of like elements' compounds, so a missing competing phase is likelier than usual.", "A partly filled 5f shell has several states in r²SCAN, and a calculation can end in one that is up to 0.1 eV per atom above the lowest, with another gap and another ranking of the magnetic orders. In our tests against measurement, r²SCAN bound trivalent americium too weakly, by about 0.8 eV for each Am atom, and tetravalent by 0.4. So it can make americium divalent where it really isn't.", "The ground state's moments on americium are the spins alone, without the orbital moments that spin–orbit coupling brings. In trivalent americium, the usual kind, the orbital moment cancels the spin, so americium may really have no moment.", "r²SCAN puts the filled 5f levels of americium too high and the empty ones too low, so the real gap may be much wider than r²SCAN's, as it was by 1.5 to 2 eV in our tests of three dioxides.", "r²SCAN+rVV10 can choose the wrong magnetic order, or give one to a crystal that really has none."], "caution": "Some of these results are doubtful; see the notes after them.", "values": {"refractive_index_at_long_wavelengths": 1.75, "electronic_permittivity": 3.07, "refractive_index_at_589_nm": 1.81, "abbe_number": null, "onset_of_direct_absorption_at_1_per_μm_eV": 2.53, "onset_above_band_gap_eV": 0.09, "onset_of_direct_absorption_at_10_per_μm_eV": 2.7, "direct_absorption_at_589_nm_per_μm": 0, "efficiency_of_an_ideal_solar_cell_0.5_μm_thick_by_direct_absorption_percent": 7.9}, "structure": {"cell": {"a": 10.977}, "sites": [["Rb", "8c", 0.25, 0.25, 0.25], ["Li", "4a", 0, 0, 0], ["Am", "4b", 0.5, 0.5, 0.5], ["Br", "24e", 0.2427, 0, 0]], "relaxed_in": "r²SCAN+rVV10", "starting_structure": "a guess, made by putting other elements into another crystal's structure, with its cell estimated from like compounds, by learned potentials and a fit to DFT's volumes"}, "ground_state": {"method": "r²SCAN+rVV10", "program": "dft", "energy_above_hull_meV_per_atom": 44, "magnetic_order": "ferromagnetic", "kind_of_order_is_decided_in_this_method": false}, "notes_on_the_results": {"notes": ["Every transition is moved up by 2.01 eV, which makes the least direct gap 2.49 eV, as in HSE06. The band gap in HSE06 is 2.44 eV, and without phonons nothing is absorbed between the two.", "The transition across r²SCAN+rVV10's least direct gap, at L, is forbidden or nearly so: its Kane energy 2|p|²/m is under 0.01 eV. No transition at that point up to 3.0 eV higher has a mean Kane energy of 1 eV.", "The polarisations' onsets lie close together: their spread, from where one reaches 1 per μm to where all do, is 0.07 eV.", "Up to 9 eV, the mean ε₂, smoothed by 0.1 eV, has peaks of 0.82 at 2.7 eV, 0.36 at 4.3 eV, 1.5 at 7.0 eV and 3.7 at 8.5 eV.", "The mean index rises by 0.1539 from 656 to 486 nm, for an Abbe number of 5.3, which doesn't count, since the crystal absorbs at or near those wavelengths.", "Sunlight (AM1.5G) offers 6.9 mA/cm² above the band gap of 2.44 eV, of which a film 500 nm thick on a mirror, with no reflection at its front, absorbs 4.0. With only the radiative loss of a perfect absorber with that gap, a film's efficiency would be 7.9%. That is as uncertain as the absorption near the edge.", "The shift exceeds the gap that it corrects, so the strength of the absorption near the edge is uncertain. Where that absorption is strong, the index is uncertain too, even at long wavelengths. In a magnet one shift for all transitions is crude, and those within an ion's own shell, which colour many such crystals, are missing. Its magnetic order, with its orbitals, has less symmetry than the given structure, and so adds to any difference between polarisations. Domains, or warmth, would average that part out. With Am, spin–orbit coupling could lower the edge by anything from almost nothing to about 1.2 eV, and no value from this spectrum is corrected for that. If p, d or f levels of Am form a band edge, spin–orbit coupling mixes them, which can brighten a weak or forbidden transition, though not one that parity forbids. r²SCAN+rVV10 misplaces the f levels of Am, so the transitions from or to them are unreliable.", "The order of its spins splits polarisations that the given structure makes alike, so the spread of the onsets is unsure, and the birefringence may owe something to that order.", "The remaining notes are on the crystal's structure and ground state.", "The magnetic order is undecided, since the lowest states are too close to rank with confidence.", "A distortion to a lower symmetry strains the crystal by up to 1.3% and shifts atoms by up to 0.03 Å, which is averaged out in the structure that is given."]}, "run_times": {"this_property": ["HSE06 single point with band energies, 2 runs (10 atoms, 3×3×3 k-mesh, bands at 3 k-points, spin-polarised): 1.8 to 4.2 min each on 16 vCPUs (Intel Xeon).", "PBEsol+U single point, 2 runs (10 atoms, 2×2×2 k-mesh, spin-polarised): 10 to 12 s each on 4 vCPUs (Intel Xeon).", "PBEsol+U search for the lowest filling of the orbitals (10 atoms, 2×2×2 k-mesh, spin-polarised, light settings): 31 s on 4 vCPUs (Intel Xeon).", "r²SCAN+rVV10 single point with independent-particle optics, 2 runs (10 atoms, 5×5×5 k-mesh, spin-polarised): 27 s (1 k-point for the optics, 26 empty bands) and 2.5 min (70 empty bands, k·p interpolation between the k-points) on 16 vCPUs (Intel Xeon).", "Together these used 2.5 vCPU-hours."]}}